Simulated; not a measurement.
{"formula": "TeO2", "space_group": "P4_12_12", "property": "a dopant's or impurity's charge states, levels and formation energy", "of": {"defect": "Si on Te's site"}, "series": ["Guests on Te's site in TeO2 (P4_12_12)", "Si on Te's site in different crystals"], "results": {"r²SCAN": {"method": {"name": "r²SCAN supercell at one k-point, searched from several starting structures in PBEsol, corrected for its size, and set against HSE06's band edges, with the energies of the states that are stable or nearly so from a larger supercell of 96 atoms", "program": "VASP 6.6.1 for the supercells and the alignment of the band edges, and our DFT code for the host's permittivities, gap in HSE06 and competing phases, with our own scripts for the search, the relaxations and the size correction", "known_error": "As it's run here, against 16 measured levels of s and p elements on a site (12 in Si or Ge), this method was 0.09 eV off on average, or 7% of the gap (34% at worst), where guessing mid-gap is 31% off. That passed our mark. It gave no value for 2 more. The tests of the method as it's run here weren't blind: the calculation, and our rules for which values count, were refined after results on those cases had been seen, though nothing was fitted to them. Formation energies were checked only for 8 interstitial 3d metals in Si, and were 0.43 eV (16%) from measured ones on average, and mostly too low.", "formation_energies": "They are VASP's, all lowered by 0.13 eV, which is our DFT code's difference from it on single points at a charge of 0, each with its own elements. That is because VASP's PAW files here are lighter."}, "values": {"host_band_gap_in_HSE06_eV": 4.17, "stable_charges": [0, -2], "further_charges_may_be_stable": true, "transition_levels": [{"charges": "0/-2", "above_valence_band_eV": 3.18, "below_conduction_band_eV": 0.99}], "formation_energy_with_fermi_level_at_valence_band_top_eV": {"0": 1.82, "-1": 5.15, "-2": 8.18}, "formation_energy_with_fermi_level_in_mid_gap_eV": 1.82, "growth_for_these_energies": {"favours_the_defect": "most", "chemical_potentials_from_elements_at_0_K_eV": {"Si": -5.89, "Te": 0.0}, "in_equilibrium_with": ["solid SiO₂ from the Materials Project"]}, "capture_of_a_carrier": {"charge_before": -2, "captures": "hole", "zero_phonon_line_eV": 3.03, "relaxation_energy_eV": 1.09, "mean_phonon_energy_meV": 41, "huang_rhys_factor": null, "classical_barrier_to_nonradiative_capture_eV": 0.86, "emission_peak_if_radiative_eV": 1.93, "emission_width_at_300_K_eV": 0.61}}, "bader_charges": {"method": "Bader's partition of r²SCAN's density in our DFT code, on VASP's structures and spins, in units of e. They are usually much smaller than formal charges.", "by_the_cell's_charge": {"0": {"guest": 3.32, "atom_that_it_replaces": 2.48, "nearest_neighbours": [{"element": "O", "count": 4, "mean_charge": -1.48, "in_the_perfect_crystal": -1.24}]}, "−2": {"guest": 3.29, "atom_that_it_replaces": 2.48, "nearest_neighbours": [{"element": "O", "count": 4, "mean_charge": -1.51, "in_the_perfect_crystal": -1.24}]}}}, "second_code": {"method": "Our DFT code repeated the stable states in r²SCAN as single points on VASP's structures and spins, with its own PAW files and its own energies of the elements. It then searched each for a lower electronic state, with the spin free and the atoms held. The structures, the band edges, any change in a larger supercell and any hydrogen-like estimate are taken from the first calculation, so those aren't checked.", "levels_above_valence_band": {"(0/−2)": {"VASP_eV": 3.18, "dft_eV": 3.19, "difference_as_percent_of_the_gap": 0.2}}, "formation_energy_from_the_elements_in_mid_gap": {"VASP_eV": -3.94, "dft_eV": -4.07, "difference_as_percent": -3.2}, "search_by_charge": {"0": "It found no state more than 0.05 eV lower.", "−2": "It found no state more than 0.05 eV lower."}}, "g0w0": {"method": "Our DFT code ran G₀W₀ from r²SCAN, without spin–orbit coupling, on the host's own cell, with a k-mesh of 3×3×2, and on the defect's closed shells, with the supercell's 48 sites and one k-point. A closed shell's quasiparticle gives the level with the atoms held, and our own code corrects that for the cell's size, taking its charge as a point. VASP's energy of the relaxation that follows is added where an electron leaves, and subtracted where one arrives. A level that takes several electrons at once is the mean of its steps. These levels weren't converged in the cell's size or checked against measurements, and a d or f level can depend strongly on the functional from which G₀W₀ starts.", "host's_gap_eV": 4.62, "levels": {"(0/−2)": {"r²SCAN's_level_as_percent_of_HSE06's_gap": 76, "G₀W₀'s_level_above_its_valence_band_eV": 3.39, "as_percent_of_its_gap": 73, "steps": [{"from_charge": 0, "to_charge": -1, "G₀W₀'s_level_with_the_atoms_held_eV": 4.48, "r²SCAN's_relaxation_energy_in_the_first_supercell_eV": 0.98, "change_in_a_larger_supercell_eV": 0.18}, {"from_charge": -2, "to_charge": -1, "G₀W₀'s_level_with_the_atoms_held_eV": 1.78, "r²SCAN's_relaxation_energy_in_the_first_supercell_eV": 1.02, "change_in_a_larger_supercell_eV": 0.31}]}}}}, "HSE06": {"method": {"name": "HSE06 supercell at one k-point, with the atoms relaxed from where r²SCAN left them after a search in PBEsol, and corrected for its size, with r²SCAN's changes of energy in a larger supercell of 96 atoms", "program": "Our DFT code, after the semilocal runs in VASP 6.6.1, with our own scripts for the search, the relaxations and the size correction", "known_error": "As it's run here, against 18 measured levels of s and p elements on a site (13 in Si or Ge), this method was 0.08 eV off on average, or 9% of the gap (36% at worst), and mostly too high, where guessing mid-gap is 32% off. That passed our mark. The tests of the method as it's run here weren't blind: the calculation, and our rules for which values count, were refined after results on those cases had been seen, though nothing was fitted to them."}, "values": {"host_band_gap_eV": 4.2, "stable_charges": [0, -2], "further_charges_may_be_stable": true, "transition_levels": [{"charges": "0/-2", "above_valence_band_eV": 3.14, "below_conduction_band_eV": 1.06}]}}, "DD-RSH-CAM": {"method": {"name": "DD-RSH-CAM supercell at one k-point, with the atoms relaxed from where r²SCAN left them after a search in PBEsol, and corrected for its size, with r²SCAN's changes of energy in a larger supercell of 96 atoms", "program": "Our DFT code, after the semilocal runs in VASP 6.6.1, with our own scripts for the search, the relaxations and the size correction", "known_error": "As it's run here, against 16 measured levels of s and p elements on a site (13 in Si or Ge), this method was 0.10 eV off on average, or 10% of the gap (42% at worst), and mostly too high, where guessing mid-gap is 31% off. That passed our mark. It gave no value for 2 more. The tests of the method as it's run here weren't blind: the calculation, and our rules for which values count, were refined after results on those cases had been seen, though nothing was fitted to them."}, "values": {"host_band_gap_eV": 4.97, "stable_charges": [0, -2], "further_charges_may_be_stable": true, "transition_levels": [{"charges": "0/-2", "above_valence_band_eV": 3.59, "below_conduction_band_eV": 1.38}]}}}, "agreement": "The functionals r²SCAN, HSE06 and DD-RSH-CAM agree that this defect can turn negative (an acceptor level), and that it is stable at a charge of 0 and −2. A level counts here however deep it is, and needn't dope the crystal. Further charges may be stable in each. The one level that can be compared is (0/−2): r²SCAN, HSE06 and DD-RSH-CAM put it 76%, 75% and 72% of the way up their gaps, and differ by 4% of the gap. These results aren't independent: the hybrids start from r²SCAN's structures and spins, or from each other's, and try no other charge, and r²SCAN takes HSE06's band edges.", "formation_energy_from_the_elements_in_mid_gap": {"about": "The guest comes from its element at 0 K, and any atom that it replaces returns to its own, so no compound limits their chemical potentials. The Fermi level is in the middle of HSE06's gap, and each method has its own lowest charge there. The elements have r²SCAN's structures and magnetic orders in each method, but for weak moments and moves worth under 0.05 eV, and any change that r²SCAN found in a larger supercell is added in each. Unless it's noted otherwise, the r²SCAN and rev-vdW-DF2 values are VASP's, shifted by our DFT code's difference from it on single points in r²SCAN. The HSE06 value comes from the same code and supercells as its levels, with no dispersion forces. The rev-vdW-DF2 value comes from single points in VASP on r²SCAN's structures and spins, at each charge within 0.5 eV of the lowest in r²SCAN. HSE06's and rev-vdW-DF2's formation energies haven't been checked against measurements.", "r²SCAN": {"program": "VASP, shifted towards our DFT code", "charge": 0, "energy_eV": -4.07}, "HSE06": {"program": "our DFT code", "charge": 0, "energy_eV": -4.2, "by_charge_with_fermi_level_at_valence_band_top_eV": {"0": -4.2, "−2": 2.08}}, "rev-vdW-DF2": {"program": "VASP, shifted towards our DFT code", "charge": 0, "energy_eV": -3.63}, "agreement": {"on_the_sign": "they agree", "spread_eV": 0.57, "spread_as_percent_of_the_mean_size": 14}}, "explaining_quantities": {"about": "These are for the first supercell, and the charges that came out stable, except those whose energy is only an estimate. Each functional relaxes from the last one's structure, and stops once it's predicted to gain under 8 meV more (16 in r²SCAN, after its first step), so distances may be a few hundredths of an Å off its own minimum, or still the last one's. One k-point can split bonds that should be equal, by as much as 6% for a soft centre in a narrow gap, and so a splitting of that size doesn't show a real distortion. A guest's move off its site may be false too. Orbitals are Kohn–Sham ones at the supercell's one k-point, which misses the band edges, and count from that functional's own valence-band top with no correction for the cell's charge, so they aren't transition levels. The nearest atoms needn't all be bonded.", "host_band_edges_on_r²SCAN's_structure_with_the_mean_potentials_aligned": {"r²SCAN": {"valence_band_top_eV": 0.0, "conduction_band_bottom_eV": 3.41}, "HSE06": {"valence_band_top_eV": -0.56, "conduction_band_bottom_eV": 3.61}}, "host_static_permittivity_in_r²SCAN_principal_values": [19.5, 19.5, 24.2], "r²SCAN": {"moments_and_shares": "within VASP's atomic spheres", "nearest_atoms_of_the_replaced_atom_Å": {"O": [1.88, 1.88, 2.12, 2.12]}, "by_charge": {"0": {"nearest_atoms_Å": {"O": [1.61, 1.61, 1.68, 1.68]}, "guest_off_its_site_Å": 0.55, "largest_move_of_a_host_atom_Å": 0.8, "the_cell's_moment_μB": 0, "highest_filled_orbital": {"eV": -0.07, "percent_on_the_guest": 0}, "lowest_empty_orbital": {"eV": 3.15, "percent_on_the_guest": 4}}, "-2": {"nearest_atoms_Å": {"O": [1.55, 1.66, 1.66, 1.71]}, "guest_off_its_site_Å": 0.51, "largest_move_of_a_host_atom_Å": 2.34, "the_cell's_moment_μB": 0, "highest_filled_orbital": {"eV": 1.5, "percent_on_the_guest": 0}, "lowest_empty_orbital": {"eV": 3.4, "percent_on_the_guest": 0}}}}, "HSE06": {"moments_and_shares": "Hirshfeld's and Voronoi's, in our DFT code", "nearest_atoms_of_the_replaced_atom_Å": {"O": [1.87, 1.87, 2.11, 2.11]}, "by_charge": {"0": {"nearest_atoms_Å": {"O": [1.61, 1.61, 1.67, 1.67]}, "guest_off_its_site_Å": 0.53, "largest_move_of_a_host_atom_Å": 0.81, "the_cell's_moment_μB": 0, "highest_filled_orbital": {"eV": -0.08, "percent_on_the_guest": 0}, "lowest_empty_orbital": {"eV": 4.03, "percent_on_the_guest": 3}}, "-2": {"nearest_atoms_Å": {"O": [1.54, 1.66, 1.66, 1.71]}, "guest_off_its_site_Å": 0.51, "largest_move_of_a_host_atom_Å": 2.3, "the_cell's_moment_μB": 0, "highest_filled_orbital": {"eV": 1.52, "percent_on_the_guest": 0}, "lowest_empty_orbital": {"eV": 4.22, "percent_on_the_guest": 0}}}}, "DD-RSH-CAM": {"moments_and_shares": "Hirshfeld's and Voronoi's, in our DFT code", "nearest_atoms_of_the_replaced_atom_Å": {"O": [1.85, 1.85, 2.09, 2.09]}, "by_charge": {"0": {"nearest_atoms_Å": {"O": [1.6, 1.6, 1.64, 1.64]}, "guest_off_its_site_Å": 0.55, "largest_move_of_a_host_atom_Å": 0.83, "the_cell's_moment_μB": 0, "highest_filled_orbital": {"eV": -0.13, "percent_on_the_guest": 0}, "lowest_empty_orbital": {"eV": 4.8, "percent_on_the_guest": 3}}, "-2": {"nearest_atoms_Å": {"O": [1.53, 1.64, 1.64, 1.69]}, "guest_off_its_site_Å": 0.53, "largest_move_of_a_host_atom_Å": 2.29, "the_cell's_moment_μB": 0, "highest_filled_orbital": {"eV": 1.58, "percent_on_the_guest": 0}, "lowest_empty_orbital": {"eV": 5.0, "percent_on_the_guest": 0}}}}}, "structure": {"host": {"relaxed_in": "r²SCAN", "relaxed_by": "our DFT code", "cell": {"a": 4.844, "c": 7.703}, "sites": [["Te", "4a", 0.0299, 0.0299, 0], ["O", "8b", 0.1388, 0.2619, 0.1841]], "starting_structure": "a measured one from the Crystallography Open Database"}, "defect_in_r²SCAN": {"supercell_vectors_Å": [[-9.689, 0.0, 0.0], [0.0, -9.689, 0.0], [-4.844, -4.844, 7.703]], "the_16_nearest_atoms_from_the_guest_by_charge_Å": {"0": [["O", 0.24, 0.87, 1.33], ["O", 0.87, 0.24, -1.33], ["O", -1.56, 0.41, -0.47], ["O", 0.42, -1.56, 0.47], ["Te", 1.78, 2.08, 1.92], ["Te", 2.08, 1.78, -1.92], ["O", -1.94, -1.16, 2.5], ["O", -1.16, -1.94, -2.51], ["Te", 1.42, -2.65, 1.74], ["Te", -2.65, 1.42, -1.74], ["O", 1.25, 3.23, 0.51], ["O", 3.24, 1.26, -0.51], ["Te", -0.74, -0.63, 3.84], ["Te", -0.63, -0.74, -3.85], ["O", 2.93, -1.2, 2.41], ["O", -1.21, 2.94, -2.41]], "-2": [["O", -1.43, -0.6, -0.09], ["O", 0.63, 0.66, -1.39], ["O", 0.19, 1.08, 1.25], ["O", 1.16, -1.21, 0.33], ["Te", 1.57, -2.36, 1.8], ["O", -1.23, -1.47, -2.78], ["Te", 1.62, 2.39, 1.78], ["Te", 1.82, 2.14, -2.0], ["O", 0.17, -1.88, 2.93], ["O", -2.3, -0.6, 2.58], ["O", 3.04, 1.69, -0.63], ["O", 1.1, 3.46, 0.29], ["O", 2.76, -0.72, 2.42], ["Te", 1.93, -2.6, -2.0], ["O", -1.74, -3.34, -0.69], ["Te", -0.86, -0.23, 3.74]]}}}, "notes": {"on all the methods": ["Charges from 0 to −2 were calculated, in a supercell of 48 atoms whose images lie 9.7 Å apart. There, at one mean-value k-point, away from Γ, VASP relaxed 41 defect structures with PBEsol, and then, with r²SCAN, the best at each charge that the defect held. A relaxation stops, often at its first step in the second functional, once it is predicted to gain under 4 meV more in the first or 8 meV in the second (16 after its first step), and that gain is counted. One that runs out of steps may have up to 50 meV left. The size correction (after Kumagai and Oba) uses a static permittivity of 19 to 24 by axis. Of the structures in PBEsol, 28 began from random distortions, at charges of 0, −1 and −2. Where PBEsol left other forms near the best there, the lowest few were relaxed in r²SCAN too. Last, two in PBEsol began from the best structure of a nearby charge. That stage found no clearly lower state that is counted.", "No run was made at a positive charge, since the search stops where PBEsol shows no level of the defect's own for more holes, so such a state isn't ruled out.", "Only the nearest neighbours are listed, so longer bonds may be left out.", "Every value leaves out spin–orbit coupling, which in r²SCAN narrows the host's gap by 0.09 eV (3%).", "The host was relaxed with its symmetry kept. On a coarser k-mesh that both codes took, VASP's gap with the supercell's PAW files differs from our DFT code's in HSE06 by +0.014 eV (+0.3%), and in DD-RSH-CAM by −0.061 eV (−1.2%). The conduction-band bottom is set by our DFT code's gap, so depths below it from VASP's cells would change by as much against VASP's own.", "DD-RSH-CAM's share of exact exchange comes from the electronic permittivity in r²SCAN, and wasn't made self-consistent. Fitted to the screening in the random-phase approximation on r²SCAN's bands, its inverse range is 1.34 Å⁻¹.", "The search can still miss a lower structure. In 91 settled defects of a random sample, twelve further random starting structures at each charge that they held lowered the least energy at some Fermi level by over 0.1 eV in 11, in r²SCAN's first supercell. The median of those falls was 0.4 eV (17% of the gap), and the largest 1.9 eV. Counting unstable charges too, 27 of 424 states fell by over 0.1 eV. This record's values include no such further random structures.", "To scale any error here, 0.1 eV is 2.4% of this crystal's gap in HSE06. The tests and other runs of ours that the methods' notes cite mostly used earlier builds of the programs."], "on r²SCAN": ["Aligned by the mean electrostatic potential, HSE06's valence-band top lies 0.56 eV below r²SCAN's, and its conduction-band bottom 0.20 eV above r²SCAN's, whose gap is 3.41 eV with the supercell's settings. Unless it is said below, a deep level stays put while those edges move, so its depth changes by that edge's shift.", "With r²SCAN, VASP also relaxed the states that are stable or nearly so in a larger supercell, of 96 atoms whose images lie 12.4 Å apart, and corrected them likewise. That changed their energies by −0.12 eV at 0, +0.06 eV at −1 and +0.37 eV at −2. The results include those changes, while the structures are the first cell's. Any other charge takes the change of the nearest one that was repeated. Counting from the valence-band top, the first cell alone gave (0/−2) at 2.93 eV. A still larger cell might move (0/−2) and the formation energy by up to as much again, either way.", "The level (0/−2) takes more than one electron at once (negative U), and there the charge −1 lies 0.15 eV higher.", "At a charge of −2, it has 4 O at 1.55 to 1.71 Å, where Te had 4 O at 1.88 to 2.13 Å, and lies 0.5 Å off the site, and one O atom has moved 2.3 Å off its site. At a charge of 0, it has 4 O at 1.61 to 1.68 Å, where Te had 4 O at 1.88 to 2.13 Å, and lies 0.6 Å off the site, and 2 O atoms have moved 0.8 Å towards the defect's site.", "At a charge of −2 the defect can capture a hole from the valence-band top, which frees 3.03 eV. The atoms then move, by 7.5 amu^½ Å in mass-weighted distance, and give 1.09 eV to phonons, so the emission peaks at 1.93 eV. That relaxation includes its change of +0.07 eV from the first supercell to the larger one in r²SCAN, since that cell changed the two charges' energies unequally. Of the first supercell's 1.02 eV, 0.24 eV is the correction for the cell's size, mostly for the ions' polarisation beyond it. The motion and its forces are only those within the cell. By the forces that set off that motion, the phonons' mean energy is 41 meV. That makes the band 0.50 eV wide at half its height in the cold, and 0.61 eV at 300 K. The two states' parabolas cross 0.86 eV up, which is the classical barrier to capture without light. Any error in HSE06's gap passes into these energies. This capture is at the level (−1/−2), 3.03 eV above the valence-band top and 1.14 eV below the conduction-band bottom. That isn't among the levels above, since the state at a charge of −1 misses being stable by 0.15 eV where it comes nearest. In that state, with one unpaired electron and 58% of the atoms' spin on one Te, it has 4 O at 1.59 to 1.70 Å, where Te had 4 O at 1.88 to 2.13 Å, and lies 0.5 Å off the site, and one O atom has moved 1.4 Å towards the defect's site. Stiff modes rule the phonons' mean energy, and far softer ones the atoms' motion, so that Huang–Rhys factor can't be trusted. The hole is taken from its band's edge, though by this method it first traps itself in this crystal, by 0.35 eV, which would lower the zero-phonon line by as much. In our tests of an earlier version of this method in GaN, emission peaks were 0.15 to 0.9 eV too low, or 4 to 26% of its gap.", "O₂ is taken as no richer than at 1000 K and 1 bar, and all else is at 0 K. With the Fermi level less than 0.08 eV below the conduction-band bottom its energy is below zero, so it would form until it had pushed the Fermi level back.", "HSE06 often makes so wide a gap too narrow, by a few tenths of an eV or, in the widest, by over 2 eV, so levels may lie further from one edge or both than is given, and one just inside the true gap may be missed. The edges' error also passes into the formation energies of charged states, and of those with a shallow or localised carrier.", "The chemical potentials rest on energies at 0 K in r²SCAN, by our DFT code, of the elements, the host and any competing phases, each relaxed within its symmetry and searched for lower magnetic states in small cells. Those phases were picked from lists of known and predicted crystals by earlier calculations and learned potentials' estimates, so one may have been missed. Unmeasured cells that seem to be only the host with a little of the guest weren't counted.", "The formation energy depends only on the difference between the two chemical potentials, and other pairs may give the same.", "Between the charges 0 and −2 this Si's Bader charge changes by only 0.03 e, so the carriers that make that difference probably lie mostly on the host's atoms."], "on HSE06": ["Our DFT code then relaxed the perfect cell and three of the defect's structures in HSE06, on the same lattice. The perfect cell's atoms moved by up to 0.02 Å, which gained 0.09 eV, and the defect's structures were given the same moves beforehand. The valence-band top and the gap of 4.20 eV are HSE06's by our DFT code for the crystal's own cell, whose atoms were relaxed likewise, but on a k-mesh and with its symmetry kept. That widened the gap by 0.03 eV.", "At each structure's end our DFT code searched for a lower electronic state, with the net spin free. The atoms were held in that search, so it can miss a state that is lower only once they have moved. For the states that count it found none more than 0.03 eV lower.", "With r²SCAN, VASP also relaxed the states that are stable or nearly so in a larger supercell, of 96 atoms whose images lie 12.4 Å apart, and corrected them likewise. That changed their energies by −0.12 eV at 0, +0.06 eV at −1 and +0.37 eV at −2. HSE06 wasn't run in that cell, and its energies at those charges are given the same changes. A still larger cell might move a level by up to as much again, either way. Any other charge takes the change of the nearest one that was repeated.", "As the Fermi level rises through the gap, the defect's charge goes from 0 to −2. (0/−2) lies 3.14 eV above the valence-band top and 1.06 eV below the conduction-band bottom. It takes more than one electron at once (negative U), and there the charge −1 lies 0.19 eV higher. No positive state was found to be stable in the gap.", "Counting from the valence-band top, the study from r²SCAN's energies, in HSE06's gap of 4.17 eV on r²SCAN's structure, has (0/−2) at 3.18 eV.", "At a charge of −2, it has 4 O at 1.54 to 1.71 Å, where Te had 4 O at 1.87 to 2.12 Å, and lies 0.5 Å off the site, and one O atom has moved 2.3 Å off its site. At a charge of 0, it has 4 O at 1.61 to 1.67 Å, where Te had 4 O at 1.87 to 2.12 Å, and lies 0.5 Å off the site, and 2 O atoms have moved 0.8 Å towards the defect's site.", "The defect's own relaxation in HSE06 gained 0.03 eV at 0, 0.03 eV at −1 and 0.05 eV at −2.", "The following capture's numbers are only for information, and aren't settled, since one of its two states isn't counted as stable. At a charge of −2 the defect can capture a hole from the valence-band top, which frees 2.95 eV. The atoms then move, by 7.4 amu^½ Å in mass-weighted distance, and give 1.21 eV to phonons, so the emission peaks at 1.73 eV. That relaxation includes its change of +0.07 eV from the first supercell to the larger one in r²SCAN, since that cell changed the two charges' energies unequally. Of the first supercell's 1.14 eV, 0.27 eV is the correction for the cell's size, mostly for the ions' polarisation beyond it. The motion and its forces are only those within the cell. By the forces that set off that motion, the phonons' mean energy is 45 meV, and so the Huang–Rhys factor is 27. That makes the band 0.55 eV wide at half its height in the cold, and 0.66 eV at 300 K. The two states' parabolas cross 0.62 eV up, which is the classical barrier to capture without light. Any error in HSE06's gap passes into these energies. This capture is at the level (−1/−2), 2.95 eV above the valence-band top and 1.25 eV below the conduction-band bottom. That isn't among the levels above, since the state at a charge of −1 misses being stable by 0.19 eV where it comes nearest. In that state, with one unpaired electron and 61% of the atoms' spin on one Te, it has 4 O at 1.58 to 1.69 Å, where Te had 4 O at 1.87 to 2.12 Å, and lies 0.5 Å off the site, and one O atom has moved 1.4 Å towards the defect's site.", "HSE06 often makes so wide a gap too narrow, by a few tenths of an eV or, in the widest, by over 2 eV, so levels may lie further from one edge or both than is given, and one just inside the true gap may be missed."], "on DD-RSH-CAM": ["Our DFT code then relaxed the perfect cell and three of the defect's structures in DD-RSH-CAM, on the same lattice. The perfect cell's atoms moved by up to 0.05 Å, which gained 0.74 eV, and the defect's structures were given the same moves beforehand. The valence-band top and the gap of 4.97 eV are DD-RSH-CAM's by our DFT code for the crystal's own cell, whose atoms were relaxed likewise, but on a k-mesh and with its symmetry kept. That widened the gap by 0.08 eV. DD-RSH-CAM's share of exact exchange falls from 100% at short range to 20% at long range, which is the inverse of the crystal's electronic permittivity, and is half way between at 0.4 Å.", "At each structure's end our DFT code searched for a lower electronic state, with the net spin free. The atoms were held in that search, so it can miss a state that is lower only once they have moved. For the states that count it found none more than 0.03 eV lower.", "With r²SCAN, VASP also relaxed the states that are stable or nearly so in a larger supercell, of 96 atoms whose images lie 12.4 Å apart, and corrected them likewise. That changed their energies by −0.12 eV at 0, +0.06 eV at −1 and +0.37 eV at −2. DD-RSH-CAM wasn't run in that cell, and its energies at those charges are given the same changes. A still larger cell might move a level by up to as much again, either way. Any other charge takes the change of the nearest one that was repeated.", "As the Fermi level rises through the gap, the defect's charge goes from 0 to −2. (0/−2) lies 3.59 eV above the valence-band top and 1.38 eV below the conduction-band bottom. It takes more than one electron at once (negative U), and there the charge −1 lies 0.22 eV higher. No positive state was found to be stable in the gap.", "Counting from the valence-band top, the study from r²SCAN's energies, in HSE06's gap of 4.2 eV, has (0/−2) at 3.18 eV. That puts (0/−2) 0.99 eV below HSE06's conduction-band bottom.", "At a charge of −2, it has 4 O at 1.53 to 1.69 Å, where Te had 4 O at 1.85 to 2.10 Å, and lies 0.5 Å off the site, and one O atom has moved 2.3 Å off its site. At a charge of 0, it has 4 O at 1.60 to 1.64 Å, where Te had 4 O at 1.85 to 2.10 Å, and lies 0.5 Å off the site, and 2 O atoms have moved 0.8 Å towards the defect's site.", "The defect's own relaxation in DD-RSH-CAM gained 0.10 eV at 0, 0.09 eV at −1 and 0.17 eV at −2.", "The following capture's numbers are only for information, and aren't settled, since one of its two states isn't counted as stable. At a charge of −2 the defect can capture a hole from the valence-band top, which frees 3.37 eV. The atoms then move, by 7.5 amu^½ Å in mass-weighted distance, and give 1.30 eV to phonons, so the emission peaks at 2.07 eV. That relaxation includes its change of +0.07 eV from the first supercell to the larger one in r²SCAN, since that cell changed the two charges' energies unequally. Of the first supercell's 1.23 eV, 0.27 eV is the correction for the cell's size, mostly for the ions' polarisation beyond it. The motion and its forces are only those within the cell. By the forces that set off that motion, the phonons' mean energy is 47 meV, and so the Huang–Rhys factor is 28. That makes the band 0.58 eV wide at half its height in the cold, and 0.68 eV at 300 K. The two states' parabolas cross 0.83 eV up, which is the classical barrier to capture without light. Any error in DD-RSH-CAM's gap passes into these energies. This capture is at the level (−1/−2), 3.37 eV above the valence-band top and 1.60 eV below the conduction-band bottom. That isn't among the levels above, since the state at a charge of −1 misses being stable by 0.22 eV where it comes nearest. In that state, with one unpaired electron and 62% of the atoms' spin on one Te, it has 4 O at 1.56 to 1.68 Å, where Te had 4 O at 1.85 to 2.10 Å, and lies 0.5 Å off the site, and one O atom has moved 1.4 Å towards the defect's site.", "In our tests on oxides of Zn, Cd or main-group metals, DD-RSH-CAM's gap was usually wider than the measured one, in nine of them by 0.7 eV on average. So this gap may be too wide, and levels may lie nearer one edge or both than is given."]}, "run_times": ["HSE06 single point, with a search for lower states, in our DFT code, 2 runs (48 atoms): 151 to 402 s each on 8 vCPUs (AMD EPYC, Intel Xeon).", "HSE06 relaxation, with a search for lower states, in our DFT code, 4 runs (48 atoms): 140 to 982 s each on 8 vCPUs (AMD EPYC, Intel Xeon).", "HSE06 band edges of the host in our DFT code (12 atoms): 13 s on 16 vCPUs (AMD EPYC).", "HSE06 relaxation of the host's own cell in our DFT code (12 atoms): 64 s on 8 vCPUs (Intel Xeon).", "HSE06 band edges of the host in our DFT code (12 atoms): 73 s on 8 vCPUs (Intel Xeon).", "DD-RSH-CAM single point, with a search for lower states, in our DFT code, 2 runs (48 atoms): 201 to 441 s each on 8 vCPUs (AMD EPYC, Intel Xeon).", "DD-RSH-CAM relaxation, with a search for lower states, in our DFT code, 4 runs (48 atoms): 189 to 857 s each on 8 vCPUs (AMD EPYC, Intel Xeon).", "DD-RSH-CAM band edges of the host in our DFT code (12 atoms): 32 s on 16 vCPUs (AMD EPYC).", "DD-RSH-CAM relaxation of the host's own cell in our DFT code (12 atoms): 380 s on 8 vCPUs (Intel Xeon).", "DD-RSH-CAM band edges of the host in our DFT code (12 atoms): 66 s on 8 vCPUs (AMD EPYC).", "HSE06 single point of a reference in our DFT code, 2 runs (2 to 3 atoms): 11 to 43 s each on 8 vCPUs (AMD EPYC).", "r²SCAN single point, with a search for lower states, in our DFT code, 3 runs (48 atoms): 40 to 86 s each on 8 vCPUs (Intel Xeon).", "r²SCAN single point of a reference in our DFT code, 2 runs (2 to 3 atoms): 3 to 10 s each on 8 vCPUs (AMD EPYC).", "G₀W₀ of the host in our DFT code (12 atoms): 9 s on 16 vCPUs (AMD EPYC).", "G₀W₀ of a doped supercell in our DFT code, 2 runs (48 atoms): 51 to 136 s each on 16 vCPUs (AMD EPYC)."]}